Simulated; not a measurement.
{"formula": "FeGe", "space_group": "P6/mmm", "property": "relaxed structure and ground state", "method": {"name": "rev-vdW-DF2", "program": "VASP 6.6.1", "in_general": "The crystal is relaxed with density functional theory in VASP, a plane-wave PAW code, using rev-vdW-DF2, a nonlocal van der Waals functional, with spin. DFT starts from a learned potential's guess (PET-MAD or PET-OMat) where that lies near the starting structure, and from the starting structure too where the guess goes far. A few collinear magnetic orders are tried wherever a moment survives, and the relaxation keeps the starting symmetry unless such an order lowers it. All this is at 0 K, for perfectly ordered crystals, without zero-point energy, spin–orbit coupling or a Hubbard U. VASP gives the energies, forces and stresses, and our own optimiser moves the atoms and the cell, with the stress corrected for the finite cutoff.", "caveats": ["This functional's exchange is a GGA's, which makes a magnetic insulator's gap far too narrow, or closes it. In our test rev-vdW-DF2 gave NiCl₂ 1.0 eV, where HSE06 gave 4.2."]}, "notes": ["This functional's exchange is a GGA's, which makes a magnetic insulator's gap far too narrow, or closes it. In our test rev-vdW-DF2 gave NiCl₂ 1.0 eV, where HSE06 gave 4.2."], "values": {"volume_Å3_per_atom": 14.15, "density_g_per_cm3": 7.54, "formation_energy_eV_per_atom": -0.125, "band_gap_eV": 0.0, "magnetic_order": "antiferromagnetic", "net_spin_moment_μB_per_formula_unit": 0.0, "largest_atomic_spin_moment_μB": 1.46}, "structure": {"cell": {"a": 4.936, "c": 4.023}, "sites": [["Fe", "3f", 0.5, 0, 0], ["Ge", "1a", 0, 0, 0], ["Ge", "2d", "1/3", "2/3", 0.5]], "relaxed_in": "rev-vdW-DF2", "starting_structure": "a calculated one from the Materials Project", "before_relaxation": {"space_group": "P6/mmm", "cell": {"a": 4.998, "c": 4.116}, "sites": [["Fe", "3f", 0.5, 0, 0], ["Ge", "1a", 0, 0, 0], ["Ge", "2d", "1/3", "2/3", 0.5]]}}, "notes_on_the_results": {"notes": ["Relaxed FeGe: space group P6/mmm, 6 atoms in the primitive cell, 14.15 Å³ per atom, 7.54 g/cm³", "Neighbours: Fe has 6 Ge at 2.47 Å and 4 Fe at 2.47 Å. Ge1 has 6 Fe at 2.47 Å. Ge2 has 6 Fe at 2.47 Å and 3 Ge at 2.85 Å.", "Formation energy: −0.125 eV per atom, from ferromagnetic bcc Fe (space group Im-3m) and Ge (space group Fd-3m).", "Magnetism: antiferromagnetic, with no net moment. Spins are parallel out to 2.47 Å, and opposed in all of the Fe–Fe pairs at 4.02 Å and in none at 4.27 Å. The spins form alternating (001) layers, 4.0 Å apart. The moments within atomic spheres, whose radii are about 0.4 of each atom's shortest bond and so grow with it, are Fe ±1.46, Ge1 ±0.08 μB.", "This is the lowest state found from 14 collinear starts. On the structure relaxed from parallel spins, rougher runs with fewer k-points give the states these energies in meV per Fe, by the share of Fe–Fe pairs that are opposed: this order (none at 2.47 Å, all at 4.01 Å and none at 4.28 Å), −12.3; parallel, 0; 1/3 at 2.47 Å, all at 4.01 Å and 2/3 at 4.28 Å, +71; 1/3 at 2.47 Å, none at 4.01 Å and 2/3 at 4.28 Å, +77. With each relaxed and with the full k-points, this state lies 10.0 meV per Fe below parallel spins. The list leaves out further states, from +108 up.", "Band gap (rev-vdW-DF2): none, so it is a metal. The density of states at the Fermi level, averaged over about 0.1 eV, is 0.76 per eV per atom."]}, "run_times": {"this_calculation": ["VASP, rev-vdW-DF2 single point, 19 runs: from 33 s (6 atoms, 392 k-points, light settings) to 26 min (12 atoms, 196 k-points, spin-polarised, light settings) on 16 vCPUs, summing to 1.7 h.", "The learned potential PET-OMat, finite-difference Hessian to precondition DFT's relaxation, 5 runs: from 9 s (6 atoms) to 11 s (12 atoms) on 4 vCPUs (AMD EPYC), summing to 51 s.", "VASP, rev-vdW-DF2 relaxation, 5 runs (spin-polarised): from 2.8 min (6 atoms, 288 k-points, 3 steps) to 18 min (12 atoms, 144 k-points, 6 steps) on 16 vCPUs, summing to 57 min.", "VASP, rev-vdW-DF2 single point with band energies (12 atoms, 320 k-points, bands at 88 k-points, spin-polarised): 11 min on 16 vCPUs (Intel Xeon).", "Together these used 45 vCPU-hours."]}}